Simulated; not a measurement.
{"formula": "C8H14ClGaN6S2", "space_group": "P-1", "property": "spin–orbit splittings at the band edges", "method": {"name": "r²SCAN with spin–orbit coupling", "program": "dft", "known_error": "In our tests on 11 semiconductors with no atom heavier than tellurium, r²SCAN's split-off energies were typically 5% under the measured ones (in Carrier and Wei, arXiv:cond-mat/0403409), while its gaps are usually too narrow, and its spin splittings have had only one test against measurement (Sakano et al., arXiv:1205.3005)."}, "notes": ["The bands, and so the gap, were made self-consistent with spin–orbit coupling, with no atom moved.", "The crystal has an inversion, which with time reversal keeps every level twofold, so no band's spins are split.", "Coordinates of k are in the reciprocal axes of the conventional cell."], "caution": "The crystal's structure or ground state is in some doubt; see the notes after the results.", "structure": {"cell": {"a": 7.432, "b": 8.3, "c": 12.78, "alpha": 71.93, "beta": 87.4, "gamma": 63.33}, "sites": [["Ga", "2i", 0.0586, 0.1718, 0.1995], ["C", "2i", 0.0292, 0.8267, 0.2345], ["C", "2i", 0.0585, 0.3017, 0.7665], ["C", "2i", 0.2068, 0.7694, 0.3089], ["C", "2i", 0.2396, 0.7585, 0.9803], ["C", "2i", 0.237, 0.1644, 0.5373], ["C", "2i", 0.3285, 0.5693, 0.3809], ["C", "2i", 0.4687, 0.0165, 0.3213], ["C", "2i", 0.4913, 0.7768, 0.0878], ["N", "2i", 0.0433, 1.0002, 0.8347], ["N", "2i", 0.1962, 0.9326, 0.913], ["N", "2i", 0.2557, 0.9044, 0.3017], ["N", "2i", 0.3672, 0.9997, 0.6288], ["N", "2i", 0.3829, 0.6809, 0.0655], ["N", "2i", 0.4246, 0.8716, 0.357], ["H", "2i", 0.0151, 0.561, 0.2983], ["H", "2i", 0.0483, 0.325, 0.8468], ["H", "2i", 0.123, 0.1344, 0.509], ["H", "2i", 0.1629, 0.2917, 0.5626], ["H", "2i", 0.2199, 0.2324, 0.7572], ["H", "2i", 0.2653, 0.5416, 0.4598], ["H", "2i", 0.3238, 0.1934, 0.4693], ["H", "2i", 0.3288, 0.8921, 0.6574], ["H", "2i", 0.3307, 0.4693, 0.3414], ["H", "2i", 0.3847, 0.9179, 0.0907], ["H", "2i", 0.4176, 0.3101, 0.8326], ["H", "2i", 0.4258, 0.5439, 0.1117], ["H", "2i", 0.41, 0.2062, 0.9762], ["H", "2i", 0.4825, 0.543, 0.399], ["S", "2i", 0.1228, 0.6208, 0.97], ["S", "2i", 0.3332, 0.229, 0.2114], ["Cl", "2i", 0.1532, 0.7201, 0.6782]], "relaxed_in": "r²SCAN+rVV10", "starting_structure": "a measured one from the Crystallography Open Database"}, "values": {"r²SCAN_gap_without_the_coupling_eV": 1.62, "r²SCAN_gap_with_the_coupling_eV": 1.62, "valence_top_at": "near k = (0.54, 0.25, −0.25)", "conduction_bottom_at": "zone-boundary point k = (0, 0.5, 0)", "valence_spin_splitting_meV": 0, "valence_spin_splitting_coefficient_α_eV_Å": 0, "conduction_spin_splitting_meV": 0, "conduction_spin_splitting_coefficient_α_eV_Å": 0}, "ground_state": {"method": "r²SCAN+rVV10", "program": "dft", "energy_above_hull_meV_per_atom": 221, "magnetic_order": "none"}, "notes_on_the_results": {"notes": ["Without the coupling, neither edge is a threefold level that lies clear of the other bands, so no split-off energy is given.", "The remaining notes are on the crystal's structure and ground state.", "Its volume ends 5% smaller than in the measured structure from which it began. The calculation leaves out thermal and zero-point expansion.", "In our tests on crystals of molecules, so narrow a gap in r²SCAN+rVV10 was typically 25 to 40% narrower than HSE06's, which may itself be too narrow."]}, "run_times": {"this_property": ["r²SCAN single point, 2 runs (64 atoms): 10 s (18 k-points) and 33 s (75 k-points) on 16 vCPUs (Intel Xeon).", "r²SCAN single point with band energies, 2 runs (64 atoms, 18 k-points): 30 s (bands at 38 k-points) and 63 s (bands at 95 k-points) on 16 vCPUs (Intel Xeon).", "r²SCAN+SOC single point with band energies (64 atoms, 18 k-points, with a search for the band edges over many further k-points): 51 s on 16 vCPUs (Intel Xeon).", "Together these used 50 vCPU-minutes."]}}